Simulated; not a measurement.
{"material": "amorphous Al₂Zn₂O₅ on 4H-SiC", "family": "amorphous insulators on GaN and silicon carbide", "design": {"channel": "4H-SiC", "host": "Al", "guest": "Zn", "share": 0.5, "nitrogen": 0}, "what": "one periodic stack of amorphous Al₂Zn₂O₅ and 4H-SiC(0001), with two interfaces", "formula": "Al28Zn28C120H24O82Si120", "method": "Quenched from the melt with the learned potential PET-MAD, and partly relaxed in r²SCAN with the channel's inner planes held. The barriers use this stack's line-up, HSE06 edges for the channel, and dielectric-dependent PBE0 edges for the vibrating glass. The channel is two mirrored halves, whose backs are capped with hydrogen and face each other across a gap.", "check_against_measurements": {"summary": "Barriers for holes were compared with 18 photoemission values from three groups, mostly of simple oxides on GaN. A change of insulator within one group's values was 0.63 eV off, against 1.03 eV for predicting no change, but among the metal oxides alone it was hardly better than predicting no change. Barriers for electrons failed the same check (1.6 eV off, no better than no change), and oxynitrides, the interface's own dipole and the other properties are unchecked.", "properties": {"barrier for holes": {"bar": "missed, with an error in a change of 0.63 eV, where 0.5 was allowed and predicting no change gives 1.03", "least_change_taken_as_resolved": "0.65 eV"}}, "failed": {"barrier for electrons": "an error in a change of 1.63 eV, against a bar of 0.50 and 1.60 for predicting no change"}}, "known_limit": "Against 12 measured cases on GaN and SiC, ten of this method's conduction edges were within about 0.8 eV, as often high as low. MgO's was about 3 eV too low, and that of an oxide of Al and Ti 1.5 eV too high. So a change in the barrier for electrons between insulators was no better than predicting none.", "caveats": ["By our own rule, a cell is partly crystallised if its cations' strongest Bragg peak is over half a perfect crystal's. Glassy ones have 0.15 to 0.4 of it, and some lie between.", "The hybrid's gaps of these glasses can miss those of real films by about 2 eV either way. Silica's is 9.9 eV against a measured 8.9 (Afanas'ev and Stesmans, 2000), and MgO's barriers on GaN are 2.3 eV for holes and 0.1 for electrons, against a measured 1.2 and 2.8 (Supardan and colleagues, 2019)."], "against_photoemission": "This very pair wasn't compared. In the check's Al₂O₃ on 4H-SiC, the insulator's conduction edge over the channel's valence edge is 0.82 eV below one group's measured value, and the barrier for holes is 0.71 eV above one group's measured value. In the check's Al₂Hf₂O₇ on 4H-SiC, the insulator's conduction edge over the channel's valence edge is 0.24 eV below one group's measured value, and the barrier for holes is 1.01 eV above one group's measured value. This design may miss by another amount.", "quench_ps": 13.8, "partly_crystallised": false, "strongest_bragg_peak_of_the_cations": 0.258, "barriers_ev": {"electrons": -0.75, "holes": 2.916}, "r2scan_gap_at_one_k_point_ev": 1.086, "largest_force_left_ev_angstrom": 0.051, "structure_from_learned_potential": {"lattice_angstrom": [[9.228, 5.328, 0.0], [-9.228, 5.328, 0.0], [0.0, 0.0, 47.168]], "sites_fractional": [["Si", 0.996, 0.5026, 0.5823], ["Si", 0.1667, 0.8404, 0.5812], ["Si", 0.0017, 0.0044, 0.5785], ["Si", 0.1659, 0.3365, 0.5812], ["Si", 0.334, 0.6734, 0.5807], ["Si", 0.3327, 0.1716, 0.5798], ["Si", 0.5028, 0.5087, 0.5812], ["Si", 0.6705, 0.8391, 0.5812], ["Si", 0.5015, 0.0095, 0.5812], ["Si", 0.668, 0.3423, 0.5802], ["Si", 0.8326, 0.6725, 0.5806], ["Si", 0.838, 0.1742, 0.5809], ["C", 0.1647, 0.6709, 0.5688], ["C", 0.3339, 0.0045, 0.5672], ["C", 0.1675, 0.1714, 0.5667], ["C", 0.3341, 0.5046, 0.5685], ["C", 0.5035, 0.8413, 0.5684], ["C", 0.4998, 0.3394, 0.5677], ["C", 0.6673, 0.6723, 0.5671], ["C", 0.8344, 0.0055, 0.5674], ["C", 0.6696, 0.174, 0.5683], ["C", 0.8334, 0.5065, 0.5674], ["C", 1.0, 0.8359, 0.5671], ["C", 0.0016, 0.3395, 0.5676], ["Si", 0.1659, 0.6671, 0.5282], ["Si", 0.3333, 0.0003, 0.5275], ["Si", 0.1668, 0.1676, 0.5271], ["Si", 0.3334, 0.5006, 0.528], ["Si", 0.5008, 0.8349, 0.528], ["Si", 0.4999, 0.3346, 0.5276], ["Si", 0.6666, 0.6675, 0.5274], ["Si", 0.8331, 0.0009, 0.5274], ["Si", 0.6672, 0.1678, 0.5278], ["Si", 0.8335, 0.5012, 0.5276], ["Si", 1.0, 0.8332, 0.5273], ["Si", 0.0003, 0.3345, 0.5278], ["C", 0.1667, 0.5, 0.5144], ["C", 0.3333, 0.8333, 0.5144], ["C", 0.1667, 1.0, 0.5144], ["C", 0.3333, 0.3333, 0.5144], ["C", 0.5, 0.6667, 0.5144], ["C", 0.5, 0.1667, 0.5144], ["C", 0.6667, 0.5, 0.5144], ["C", 0.8333, 0.8333, 0.5144], ["C", 0.6667, 1.0, 0.5144], ["C", 0.8333, 0.3333, 0.5144], ["C", 0.0, 0.6667, 0.5144], ["C", 0.0, 0.1667, 0.5144], ["Si", 0.1667, 0.5, 0.4742], ["Si", 0.3333, 0.8333, 0.4742], ["Si", 0.1667, 1.0, 0.4742], ["Si", 0.3333, 0.3333, 0.4742], ["Si", 0.5, 0.6667, 0.4742], ["Si", 0.5, 0.1667, 0.4742], ["Si", 0.6667, 0.5, 0.4742], ["Si", 0.8333, 0.8333, 0.4742], ["Si", 0.6667, 1.0, 0.4742], ["Si", 0.8333, 0.3333, 0.4742], ["Si", 0.0, 0.6667, 0.4742], ["Si", 0.0, 0.1667, 0.4742], ["C", 0.1667, 0.6667, 0.4609], ["C", 0.3333, 0.0, 0.4609], ["C", 0.1667, 0.1667, 0.4609], ["C", 0.3333, 0.5, 0.4609], ["C", 0.5, 0.8333, 0.4609], ["C", 0.5, 0.3333, 0.4609], ["C", 0.6667, 0.6667, 0.4609], ["C", 0.8333, 0.0, 0.4609], ["C", 0.6667, 0.1667, 0.4609], ["C", 0.8333, 0.5, 0.4609], ["C", 0.0, 0.8333, 0.4609], ["C", 0.0, 0.3333, 0.4609], ["Si", 0.1667, 0.6667, 0.4208], ["Si", 0.3333, 0.0, 0.4208], ["Si", 0.1667, 0.1667, 0.4208], ["Si", 0.3333, 0.5, 0.4208], ["Si", 0.5, 0.8333, 0.4208], ["Si", 0.5, 0.3333, 0.4208], ["Si", 0.6667, 0.6667, 0.4208], ["Si", 0.8333, 0.0, 0.4208], ["Si", 0.6667, 0.1667, 0.4208], ["Si", 0.8333, 0.5, 0.4208], ["Si", 0.0, 0.8333, 0.4208], ["Si", 0.0, 0.3333, 0.4208], ["C", 1.0, 0.5, 0.4076], ["C", 0.1667, 0.8333, 0.4076], ["C", 0.0, 0.0, 0.4076], ["C", 0.1667, 0.3333, 0.4076], ["C", 0.3333, 0.6667, 0.4076], ["C", 0.3333, 0.1667, 0.4076], ["C", 0.5, 0.5, 0.4076], ["C", 0.6667, 0.8333, 0.4076], ["C", 0.5, 1.0, 0.4076], ["C", 0.6667, 0.3333, 0.4076], ["C", 0.8333, 0.6667, 0.4076], ["C", 0.8333, 0.1667, 0.4076], ["Si", 1.0, 0.5, 0.3675], ["Si", 0.1667, 0.8333, 0.3675], ["Si", 0.0, 0.0, 0.3675], ["Si", 0.1667, 0.3333, 0.3675], ["Si", 0.3333, 0.6667, 0.3675], ["Si", 0.3333, 0.1667, 0.3675], ["Si", 0.5, 0.5, 0.3675], ["Si", 0.6667, 0.8333, 0.3675], ["Si", 0.5, 1.0, 0.3675], ["Si", 0.6667, 0.3333, 0.3675], ["Si", 0.8333, 0.6667, 0.3675], ["Si", 0.8333, 0.1667, 0.3675], ["C", 0.1667, 0.6667, 0.3541], ["C", 0.3333, 0.0, 0.3541], ["C", 0.1667, 0.1667, 0.3541], ["C", 0.3333, 0.5, 0.3541], ["C", 0.5, 0.8333, 0.3541], ["C", 0.5, 0.3333, 0.3541], ["C", 0.6667, 0.6667, 0.3541], ["C", 0.8333, 0.0, 0.3541], ["C", 0.6667, 0.1667, 0.3541], ["C", 0.8333, 0.5, 0.3541], ["C", 0.0, 0.8333, 0.3541], ["C", 0.0, 0.3333, 0.3541], ["H", 0.1667, 0.6667, 0.3314], ["H", 0.3333, 0.0, 0.3314], ["H", 0.1667, 0.1667, 0.3314], ["H", 0.3333, 0.5, 0.3314], ["H", 0.5, 0.8333, 0.3314], ["H", 0.5, 0.3333, 0.3314], ["H", 0.6667, 0.6667, 0.3314], ["H", 0.8333, 0.0, 0.3314], ["H", 0.6667, 0.1667, 0.3314], ["H", 0.8333, 0.5, 0.3314], ["H", 0.0, 0.8333, 0.3314], ["H", 0.0, 0.3333, 0.3314], ["Si", 0.9989, 0.4966, 0.0008], ["Si", 0.1712, 0.8366, 0.001], ["Si", 0.0006, 0.0017, 0.0003], ["Si", 0.1639, 0.3347, 0.0004], ["Si", 0.3341, 0.6639, 0.0003], ["Si", 0.3343, 0.1658, 0.9999], ["Si", 0.4987, 0.4998, 0.9995], ["Si", 0.6699, 0.8372, 0.9983], ["Si", 0.4996, 0.9955, 0.999], ["Si", 0.6645, 0.3326, 0.9992], ["Si", 0.8415, 0.6673, 0.997], ["Si", 0.8317, 0.1669, 0.9992], ["C", 0.1685, 0.6671, 0.0133], ["C", 0.3371, 0.0017, 0.0136], ["C", 0.1684, 0.1677, 0.013], ["C", 0.3348, 0.5004, 0.0138], ["C", 0.5012, 0.8315, 0.0131], ["C", 0.4995, 0.3341, 0.0129], ["C", 0.6708, 0.6678, 0.0104], ["C", 0.8338, 0.0009, 0.0133], ["C", 0.6635, 0.1653, 0.0126], ["C", 0.8315, 0.4993, 0.0128], ["C", 0.002, 0.8336, 0.0129], ["C", 0.9971, 0.3307, 0.014], ["Si", 0.1672, 0.6668, 0.0534], ["Si", 0.3344, 0.0006, 0.0535], ["Si", 0.167, 0.1669, 0.0532], ["Si", 0.3338, 0.5003, 0.0535], ["Si", 0.5005, 0.8331, 0.0531], ["Si", 0.4998, 0.3335, 0.0532], ["Si", 0.6679, 0.6671, 0.0522], ["Si", 0.8333, 0.0003, 0.0531], ["Si", 0.6659, 0.1664, 0.0529], ["Si", 0.8326, 0.5, 0.0529], ["Si", 0.9998, 0.8328, 0.0531], ["Si", 0.999, 0.3323, 0.0535], ["C", 0.1667, 0.5, 0.0666], ["C", 0.3333, 0.8333, 0.0666], ["C", 0.1667, 1.0, 0.0666], ["C", 0.3333, 0.3333, 0.0666], ["C", 0.5, 0.6667, 0.0666], ["C", 0.5, 0.1667, 0.0666], ["C", 0.6667, 0.5, 0.0666], ["C", 0.8333, 0.8333, 0.0666], ["C", 0.6667, 1.0, 0.0666], ["C", 0.8333, 0.3333, 0.0666], ["C", 0.0, 0.6667, 0.0666], ["C", 0.0, 0.1667, 0.0666], ["Si", 0.1667, 0.5, 0.1068], ["Si", 0.3333, 0.8333, 0.1068], ["Si", 0.1667, 1.0, 0.1068], ["Si", 0.3333, 0.3333, 0.1068], ["Si", 0.5, 0.6667, 0.1068], ["Si", 0.5, 0.1667, 0.1068], ["Si", 0.6667, 0.5, 0.1068], ["Si", 0.8333, 0.8333, 0.1068], ["Si", 0.6667, 1.0, 0.1068], ["Si", 0.8333, 0.3333, 0.1068], ["Si", 0.0, 0.6667, 0.1068], ["Si", 0.0, 0.1667, 0.1068], ["C", 0.1667, 0.6667, 0.1201], ["C", 0.3333, 0.0, 0.1201], ["C", 0.1667, 0.1667, 0.1201], ["C", 0.3333, 0.5, 0.1201], ["C", 0.5, 0.8333, 0.1201], ["C", 0.5, 0.3333, 0.1201], ["C", 0.6667, 0.6667, 0.1201], ["C", 0.8333, 0.0, 0.1201], ["C", 0.6667, 0.1667, 0.1201], ["C", 0.8333, 0.5, 0.1201], ["C", 0.0, 0.8333, 0.1201], ["C", 0.0, 0.3333, 0.1201], ["Si", 0.1667, 0.6667, 0.1602], ["Si", 0.3333, 0.0, 0.1602], ["Si", 0.1667, 0.1667, 0.1602], ["Si", 0.3333, 0.5, 0.1602], ["Si", 0.5, 0.8333, 0.1602], ["Si", 0.5, 0.3333, 0.1602], ["Si", 0.6667, 0.6667, 0.1602], ["Si", 0.8333, 0.0, 0.1602], ["Si", 0.6667, 0.1667, 0.1602], ["Si", 0.8333, 0.5, 0.1602], ["Si", 0.0, 0.8333, 0.1602], ["Si", 0.0, 0.3333, 0.1602], ["C", 1.0, 0.5, 0.1734], ["C", 0.1667, 0.8333, 0.1734], ["C", 0.0, 0.0, 0.1734], ["C", 0.1667, 0.3333, 0.1734], ["C", 0.3333, 0.6667, 0.1734], ["C", 0.3333, 0.1667, 0.1734], ["C", 0.5, 0.5, 0.1734], ["C", 0.6667, 0.8333, 0.1734], ["C", 0.5, 1.0, 0.1734], ["C", 0.6667, 0.3333, 0.1734], ["C", 0.8333, 0.6667, 0.1734], ["C", 0.8333, 0.1667, 0.1734], ["Si", 1.0, 0.5, 0.2135], ["Si", 0.1667, 0.8333, 0.2135], ["Si", 0.0, 0.0, 0.2135], ["Si", 0.1667, 0.3333, 0.2135], ["Si", 0.3333, 0.6667, 0.2135], ["Si", 0.3333, 0.1667, 0.2135], ["Si", 0.5, 0.5, 0.2135], ["Si", 0.6667, 0.8333, 0.2135], ["Si", 0.5, 1.0, 0.2135], ["Si", 0.6667, 0.3333, 0.2135], ["Si", 0.8333, 0.6667, 0.2135], ["Si", 0.8333, 0.1667, 0.2135], ["C", 0.1667, 0.6667, 0.2269], ["C", 0.3333, 0.0, 0.2269], ["C", 0.1667, 0.1667, 0.2269], ["C", 0.3333, 0.5, 0.2269], ["C", 0.5, 0.8333, 0.2269], ["C", 0.5, 0.3333, 0.2269], ["C", 0.6667, 0.6667, 0.2269], ["C", 0.8333, 0.0, 0.2269], ["C", 0.6667, 0.1667, 0.2269], ["C", 0.8333, 0.5, 0.2269], ["C", 0.0, 0.8333, 0.2269], ["C", 0.0, 0.3333, 0.2269], ["H", 0.1667, 0.6667, 0.2496], ["H", 0.3333, 0.0, 0.2496], ["H", 0.1667, 0.1667, 0.2496], ["H", 0.3333, 0.5, 0.2496], ["H", 0.5, 0.8333, 0.2496], ["H", 0.5, 0.3333, 0.2496], ["H", 0.6667, 0.6667, 0.2496], ["H", 0.8333, 0.0, 0.2496], ["H", 0.6667, 0.1667, 0.2496], ["H", 0.8333, 0.5, 0.2496], ["H", 0.0, 0.8333, 0.2496], ["H", 0.0, 0.3333, 0.2496], ["O", 0.9796, 0.7053, 0.7006], ["Zn", 0.3598, 0.5347, 0.7055], ["O", 0.1412, 0.6882, 0.9257], ["Zn", 0.3287, 0.3427, 0.6481], ["Zn", 0.6794, 0.0315, 0.6452], ["Zn", 0.952, 0.5221, 0.8807], ["O", 0.673, 0.1435, 0.8098], ["O", 0.3337, 0.6588, 0.9644], ["Al", 0.8091, 0.2489, 0.8358], ["O", 0.4506, 0.8689, 0.8546], ["O", 0.1383, 0.1585, 0.6577], ["Zn", 0.5454, 0.8007, 0.7516], ["O", 0.4903, 0.4453, 0.7836], ["O", 0.34, 0.5331, 0.8324], ["O", 0.4945, 0.9298, 0.764], ["Zn", 0.9553, 0.2545, 0.7765], ["Zn", 0.153, 0.4928, 0.8145], ["Zn", 0.2959, 0.8402, 0.7798], ["O", 0.6779, 0.2075, 0.656], ["O", 0.838, 0.902, 0.7058], ["O", 0.3417, 0.1629, 0.9645], ["O", 0.3858, 0.0444, 0.7977], ["O", 0.3174, 0.5082, 0.6645], ["O", 0.1568, 0.6157, 0.8681], ["Zn", 0.7286, 0.9167, 0.8423], ["Al", 0.4091, 0.4184, 0.8405], ["O", 0.1717, 0.9653, 0.8564], ["Zn", 0.6522, 0.8164, 0.6886], ["O", 0.7117, 0.5053, 0.7205], ["Al", 0.0066, 0.2018, 0.6391], ["Zn", 0.8363, 0.8931, 0.746], ["Al", 0.6638, 0.5117, 0.6385], ["O", 0.0039, 0.9972, 0.6133], ["O", 0.4763, 0.4844, 0.964], ["Zn", 0.6342, 0.6394, 0.7991], ["O", 0.0356, 0.2394, 0.8915], ["O", 0.9587, 0.0925, 0.7591], ["Zn", 0.5175, 0.0075, 0.8908], ["O", 0.1661, 0.3562, 0.9669], ["O", 0.5188, 0.5244, 0.6164], ["O", 0.968, 0.3228, 0.8151], ["O", 0.1699, 0.457, 0.7711], ["O", 0.7119, 0.6763, 0.6647], ["O", 0.9071, 0.3724, 0.7497], ["O", 0.17, 0.8606, 0.6163], ["O", 0.7694, 0.1036, 0.8596], ["O", 0.48, 0.7418, 0.7136], ["O", 0.6433, 0.332, 0.9642], ["O", 0.6674, 0.7264, 0.7592], ["Al", 0.5571, 0.0954, 0.7808], ["Al", 0.2483, 0.6624, 0.9006], ["O", 0.5, 0.0271, 0.6162], ["O", 0.567, 0.2471, 0.7647], ["Al", 0.5119, 0.1932, 0.6413], ["O", 0.0118, 0.8837, 0.6579], ["O", 0.3636, 0.2508, 0.8227], ["Al", 0.1731, 0.0225, 0.6362], ["O", 0.6779, 0.8565, 0.9636], ["Zn", 0.1617, 0.0057, 0.9444], ["Al", 0.4587, 0.3248, 0.9437], ["Zn", 0.3014, 0.3927, 0.7629], ["O", 0.1571, 0.3207, 0.6155], ["O", 0.8111, 0.1598, 0.9652], ["Al", 0.1089, 0.0767, 0.7485], ["Zn", 0.7942, 0.5718, 0.8392], ["Al", 0.8429, 0.3632, 0.6426], ["Al", 0.1035, 0.8008, 0.7266], ["O", 0.8216, 0.6793, 0.6158], ["O", 0.2823, 0.9082, 0.7152], ["O", 0.6876, 0.8405, 0.6162], ["O", 0.8657, 0.0196, 0.6564], ["Al", 0.4179, 0.2434, 0.7872], ["Al", 0.2163, 0.3351, 0.8978], ["Zn", 0.7373, 0.3768, 0.744], ["Al", 0.9922, 0.0105, 0.6833], ["O", 0.1943, 0.852, 0.9661], ["O", 0.5907, 0.7785, 0.8176], ["Al", 0.8776, 0.0809, 0.8869], ["O", 0.1978, 0.6911, 0.6642], ["O", 0.8902, 0.9444, 0.865], ["Zn", 0.6022, 0.3529, 0.8747], ["Al", 0.3093, 0.1459, 0.8548], ["O", 0.7749, 0.9749, 0.9158], ["Al", 0.4143, 0.7247, 0.8315], ["O", 0.3392, 0.0473, 0.6583], ["O", 0.2564, 0.7179, 0.8131], ["O", 0.8688, 0.6738, 0.9619], ["O", 0.6551, 0.1339, 0.9191], ["O", 0.3044, 0.2996, 0.8693], ["Zn", 0.9693, 0.7169, 0.7784], ["Al", 0.3189, 0.8102, 0.9474], ["Zn", 0.576, 0.5231, 0.7439], ["O", 0.8124, 0.6286, 0.8004], ["Zn", 0.3674, 0.8156, 0.6939], ["O", 0.3271, 0.1672, 0.6146], ["Zn", 0.8571, 0.8791, 0.9386], ["O", 0.1293, 0.0762, 0.711], ["Al", 0.0878, 0.5089, 0.7442], ["O", 0.4676, 0.1418, 0.8657], ["O", 0.6656, 0.3549, 0.6151], ["O", 0.0054, 0.0031, 0.966], ["O", 0.9708, 0.4916, 0.6163], ["O", 0.0285, 0.9085, 0.9131], ["O", 0.0377, 0.8822, 0.7524], ["Zn", 0.4761, 0.6685, 0.6395], ["Al", 0.6839, 0.0163, 0.9438], ["Zn", 0.0274, 0.704, 0.6559], ["O", 0.3972, 0.8322, 0.9126], ["O", 0.995, 0.3484, 0.6595], ["O", 0.3104, 0.3227, 0.9266], ["O", 0.2607, 0.1883, 0.7669], ["O", 0.8512, 0.182, 0.6159], ["O", 0.5667, 0.3357, 0.9145], ["Al", 0.8449, 0.8481, 0.636], ["O", 0.1143, 0.6876, 0.7549], ["Al", 0.311, 0.4793, 0.9466], ["O", 0.8219, 0.5121, 0.6597], ["Zn", 0.2947, 0.0744, 0.6958], ["Zn", 0.3378, 0.847, 0.6366], ["Al", 0.7049, 0.3103, 0.93], ["Zn", 0.1741, 0.7826, 0.8481], ["Zn", 0.4908, 0.0401, 0.8336], ["O", 0.9535, 0.7027, 0.8631], ["O", 0.9932, 0.4947, 0.9672], ["O", 0.158, 0.519, 0.7102], ["Al", 0.9707, 0.6018, 0.9429], ["Al", 0.7983, 0.6033, 0.6905], ["O", 0.8604, 0.4684, 0.9172], ["O", 0.2773, 0.5203, 0.9105], ["O", 0.3913, 0.4109, 0.7266], ["O", 0.4916, 0.9663, 0.9638], ["Al", 0.1509, 0.5081, 0.6721], ["O", 0.5215, 0.8512, 0.6623], ["O", 0.5133, 0.3526, 0.6561], ["O", 0.3405, 0.6869, 0.6148], ["O", 0.5918, 0.4985, 0.8495], ["Al", 0.0035, 0.8782, 0.8765], ["O", 0.7916, 0.3867, 0.8539]]}, "structure_after_r2scan": {"lattice_angstrom": [[9.228, 5.328, 0.0], [-9.228, 5.328, 0.0], [0.0, 0.0, 47.168]], "sites_fractional": [["Si", 0.9951, 0.4994, 0.5825], ["Si", 0.1653, 0.837, 0.5811], ["Si", 0.0017, 0.0025, 0.5782], ["Si", 0.1647, 0.3331, 0.5814], ["Si", 0.3325, 0.6703, 0.581], ["Si", 0.3315, 0.168, 0.58], ["Si", 0.5017, 0.5051, 0.5815], ["Si", 0.6694, 0.8364, 0.5812], ["Si", 0.4998, 0.0057, 0.5814], ["Si", 0.6668, 0.3385, 0.5804], ["Si", 0.8311, 0.6692, 0.581], ["Si", 0.8369, 0.1714, 0.5809], ["C", 0.1638, 0.6681, 0.5689], ["C", 0.3329, 0.0018, 0.5673], ["C", 0.1672, 0.1693, 0.5667], ["C", 0.3331, 0.5019, 0.5689], ["C", 0.5021, 0.8382, 0.5686], ["C", 0.4989, 0.3364, 0.5681], ["C", 0.6661, 0.6694, 0.5674], ["C", 0.8339, 0.0033, 0.5675], ["C", 0.6683, 0.1708, 0.5684], ["C", 0.8324, 0.5039, 0.5678], ["C", 0.9985, 0.8334, 0.5672], ["C", 0.0009, 0.3369, 0.5677], ["Si", 0.1656, 0.6665, 0.5282], ["Si", 0.3331, 0.9999, 0.5275], ["Si", 0.1669, 0.1673, 0.5271], ["Si", 0.3332, 0.5, 0.5281], ["Si", 0.5007, 0.8344, 0.528], ["Si", 0.4997, 0.334, 0.5277], ["Si", 0.6664, 0.6669, 0.5276], ["Si", 0.8331, 0.0006, 0.5274], ["Si", 0.6671, 0.1673, 0.5279], ["Si", 0.8333, 0.5009, 0.5277], ["Si", 0.9996, 0.8325, 0.5273], ["Si", 0.0003, 0.3341, 0.5278], ["C", 0.1667, 0.5, 0.5144], ["C", 0.3333, 0.8333, 0.5144], ["C", 0.1667, 1.0, 0.5144], ["C", 0.3333, 0.3333, 0.5144], ["C", 0.5, 0.6667, 0.5144], ["C", 0.5, 0.1667, 0.5144], ["C", 0.6667, 0.5, 0.5144], ["C", 0.8333, 0.8333, 0.5144], ["C", 0.6667, 1.0, 0.5144], ["C", 0.8333, 0.3333, 0.5144], ["C", 0.0, 0.6667, 0.5144], ["C", 0.0, 0.1667, 0.5144], ["Si", 0.1667, 0.5, 0.4742], ["Si", 0.3333, 0.8333, 0.4742], ["Si", 0.1667, 1.0, 0.4742], ["Si", 0.3333, 0.3333, 0.4742], ["Si", 0.5, 0.6667, 0.4742], ["Si", 0.5, 0.1667, 0.4742], ["Si", 0.6667, 0.5, 0.4742], ["Si", 0.8333, 0.8333, 0.4742], ["Si", 0.6667, 1.0, 0.4742], ["Si", 0.8333, 0.3333, 0.4742], ["Si", 0.0, 0.6667, 0.4742], ["Si", 0.0, 0.1667, 0.4742], ["C", 0.1667, 0.6667, 0.4609], ["C", 0.3333, 0.0, 0.4609], ["C", 0.1667, 0.1667, 0.4609], ["C", 0.3333, 0.5, 0.4609], ["C", 0.5, 0.8333, 0.4609], ["C", 0.5, 0.3333, 0.4609], ["C", 0.6667, 0.6667, 0.4609], ["C", 0.8333, 0.0, 0.4609], ["C", 0.6667, 0.1667, 0.4609], ["C", 0.8333, 0.5, 0.4609], ["C", 0.0, 0.8333, 0.4609], ["C", 0.0, 0.3333, 0.4609], ["Si", 0.1667, 0.6667, 0.4208], ["Si", 0.3333, 0.0, 0.4208], ["Si", 0.1667, 0.1667, 0.4208], ["Si", 0.3333, 0.5, 0.4208], ["Si", 0.5, 0.8333, 0.4208], ["Si", 0.5, 0.3333, 0.4208], ["Si", 0.6667, 0.6667, 0.4208], ["Si", 0.8333, 0.0, 0.4208], ["Si", 0.6667, 0.1667, 0.4208], ["Si", 0.8333, 0.5, 0.4208], ["Si", 0.0, 0.8333, 0.4208], ["Si", 0.0, 0.3333, 0.4208], ["C", 1.0, 0.5, 0.4076], ["C", 0.1667, 0.8333, 0.4076], ["C", 0.0, 0.0, 0.4076], ["C", 0.1667, 0.3333, 0.4076], ["C", 0.3333, 0.6667, 0.4076], ["C", 0.3333, 0.1667, 0.4076], ["C", 0.5, 0.5, 0.4076], ["C", 0.6667, 0.8333, 0.4076], ["C", 0.5, 1.0, 0.4076], ["C", 0.6667, 0.3333, 0.4076], ["C", 0.8333, 0.6667, 0.4076], ["C", 0.8333, 0.1667, 0.4076], ["Si", 1.0, 0.5, 0.3675], ["Si", 0.1667, 0.8333, 0.3675], ["Si", 0.0, 0.0, 0.3675], ["Si", 0.1667, 0.3333, 0.3675], ["Si", 0.3333, 0.6667, 0.3675], ["Si", 0.3333, 0.1667, 0.3675], ["Si", 0.5, 0.5, 0.3675], ["Si", 0.6667, 0.8333, 0.3675], ["Si", 0.5, 1.0, 0.3675], ["Si", 0.6667, 0.3333, 0.3675], ["Si", 0.8333, 0.6667, 0.3675], ["Si", 0.8333, 0.1667, 0.3675], ["C", 0.1667, 0.6667, 0.3541], ["C", 0.3333, 0.0, 0.3541], ["C", 0.1667, 0.1667, 0.3541], ["C", 0.3333, 0.5, 0.3541], ["C", 0.5, 0.8333, 0.3541], ["C", 0.5, 0.3333, 0.3541], ["C", 0.6667, 0.6667, 0.3541], ["C", 0.8333, 0.0, 0.3541], ["C", 0.6667, 0.1667, 0.3541], ["C", 0.8333, 0.5, 0.3541], ["C", 0.0, 0.8333, 0.3541], ["C", 0.0, 0.3333, 0.3541], ["H", 0.1667, 0.6667, 0.3314], ["H", 0.3333, 0.0, 0.3314], ["H", 0.1667, 0.1667, 0.3314], ["H", 0.3333, 0.5, 0.3314], ["H", 0.5, 0.8333, 0.3314], ["H", 0.5, 0.3333, 0.3314], ["H", 0.6667, 0.6667, 0.3314], ["H", 0.8333, 0.0, 0.3314], ["H", 0.6667, 0.1667, 0.3314], ["H", 0.8333, 0.5, 0.3314], ["H", 0.0, 0.8333, 0.3314], ["H", 0.0, 0.3333, 0.3314], ["Si", 0.9979, 0.4943, 0.0011], ["Si", 0.1702, 0.833, 0.0012], ["Si", 1.0, 0.9993, 0.0004], ["Si", 0.163, 0.3315, 0.0006], ["Si", 0.3332, 0.6604, 0.0006], ["Si", 0.3328, 0.1621, 0.0004], ["Si", 0.4978, 0.4964, 0.9999], ["Si", 0.6686, 0.8338, 0.9991], ["Si", 0.4983, 0.9922, 0.9993], ["Si", 0.6634, 0.3297, 0.9998], ["Si", 0.8399, 0.6648, 0.9975], ["Si", 0.831, 0.1643, 0.9996], ["C", 0.1675, 0.6642, 0.0134], ["C", 0.3358, 0.9984, 0.0137], ["C", 0.1674, 0.1652, 0.0131], ["C", 0.3339, 0.4973, 0.0139], ["C", 0.5, 0.8285, 0.0133], ["C", 0.4986, 0.3312, 0.0131], ["C", 0.6694, 0.6646, 0.0106], ["C", 0.8334, 0.9987, 0.0134], ["C", 0.6629, 0.1629, 0.0127], ["C", 0.8307, 0.497, 0.013], ["C", 0.0014, 0.8313, 0.0129], ["C", 0.9968, 0.3287, 0.014], ["Si", 0.167, 0.6663, 0.0534], ["Si", 0.3342, 1.0, 0.0535], ["Si", 0.1667, 0.1664, 0.0532], ["Si", 0.3336, 0.4998, 0.0536], ["Si", 0.5001, 0.8326, 0.0532], ["Si", 0.4995, 0.3329, 0.0533], ["Si", 0.6676, 0.6664, 0.0524], ["Si", 0.8334, 0.0, 0.0532], ["Si", 0.6656, 0.1658, 0.053], ["Si", 0.8323, 0.4996, 0.053], ["Si", 0.9998, 0.8325, 0.0531], ["Si", 0.9989, 0.3319, 0.0535], ["C", 0.1667, 0.5, 0.0666], ["C", 0.3333, 0.8333, 0.0666], ["C", 0.1667, 1.0, 0.0666], ["C", 0.3333, 0.3333, 0.0666], ["C", 0.5, 0.6667, 0.0666], ["C", 0.5, 0.1667, 0.0666], ["C", 0.6667, 0.5, 0.0666], ["C", 0.8333, 0.8333, 0.0666], ["C", 0.6667, 1.0, 0.0666], ["C", 0.8333, 0.3333, 0.0666], ["C", 0.0, 0.6667, 0.0666], ["C", 0.0, 0.1667, 0.0666], ["Si", 0.1667, 0.5, 0.1068], ["Si", 0.3333, 0.8333, 0.1068], ["Si", 0.1667, 1.0, 0.1068], ["Si", 0.3333, 0.3333, 0.1068], ["Si", 0.5, 0.6667, 0.1068], ["Si", 0.5, 0.1667, 0.1068], ["Si", 0.6667, 0.5, 0.1068], ["Si", 0.8333, 0.8333, 0.1068], ["Si", 0.6667, 1.0, 0.1068], ["Si", 0.8333, 0.3333, 0.1068], ["Si", 0.0, 0.6667, 0.1068], ["Si", 0.0, 0.1667, 0.1068], ["C", 0.1667, 0.6667, 0.1201], ["C", 0.3333, 0.0, 0.1201], ["C", 0.1667, 0.1667, 0.1201], ["C", 0.3333, 0.5, 0.1201], ["C", 0.5, 0.8333, 0.1201], ["C", 0.5, 0.3333, 0.1201], ["C", 0.6667, 0.6667, 0.1201], ["C", 0.8333, 0.0, 0.1201], ["C", 0.6667, 0.1667, 0.1201], ["C", 0.8333, 0.5, 0.1201], ["C", 0.0, 0.8333, 0.1201], ["C", 0.0, 0.3333, 0.1201], ["Si", 0.1667, 0.6667, 0.1602], ["Si", 0.3333, 0.0, 0.1602], ["Si", 0.1667, 0.1667, 0.1602], ["Si", 0.3333, 0.5, 0.1602], ["Si", 0.5, 0.8333, 0.1602], ["Si", 0.5, 0.3333, 0.1602], ["Si", 0.6667, 0.6667, 0.1602], ["Si", 0.8333, 0.0, 0.1602], ["Si", 0.6667, 0.1667, 0.1602], ["Si", 0.8333, 0.5, 0.1602], ["Si", 0.0, 0.8333, 0.1602], ["Si", 0.0, 0.3333, 0.1602], ["C", 1.0, 0.5, 0.1734], ["C", 0.1667, 0.8333, 0.1734], ["C", 0.0, 0.0, 0.1734], ["C", 0.1667, 0.3333, 0.1734], ["C", 0.3333, 0.6667, 0.1734], ["C", 0.3333, 0.1667, 0.1734], ["C", 0.5, 0.5, 0.1734], ["C", 0.6667, 0.8333, 0.1734], ["C", 0.5, 1.0, 0.1734], ["C", 0.6667, 0.3333, 0.1734], ["C", 0.8333, 0.6667, 0.1734], ["C", 0.8333, 0.1667, 0.1734], ["Si", 1.0, 0.5, 0.2135], ["Si", 0.1667, 0.8333, 0.2135], ["Si", 0.0, 0.0, 0.2135], ["Si", 0.1667, 0.3333, 0.2135], ["Si", 0.3333, 0.6667, 0.2135], ["Si", 0.3333, 0.1667, 0.2135], ["Si", 0.5, 0.5, 0.2135], ["Si", 0.6667, 0.8333, 0.2135], ["Si", 0.5, 1.0, 0.2135], ["Si", 0.6667, 0.3333, 0.2135], ["Si", 0.8333, 0.6667, 0.2135], ["Si", 0.8333, 0.1667, 0.2135], ["C", 0.1667, 0.6667, 0.2269], ["C", 0.3333, 0.0, 0.2269], ["C", 0.1667, 0.1667, 0.2269], ["C", 0.3333, 0.5, 0.2269], ["C", 0.5, 0.8333, 0.2269], ["C", 0.5, 0.3333, 0.2269], ["C", 0.6667, 0.6667, 0.2269], ["C", 0.8333, 0.0, 0.2269], ["C", 0.6667, 0.1667, 0.2269], ["C", 0.8333, 0.5, 0.2269], ["C", 0.0, 0.8333, 0.2269], ["C", 0.0, 0.3333, 0.2269], ["H", 0.1667, 0.6667, 0.2496], ["H", 0.3333, 0.0, 0.2496], ["H", 0.1667, 0.1667, 0.2496], ["H", 0.3333, 0.5, 0.2496], ["H", 0.5, 0.8333, 0.2496], ["H", 0.5, 0.3333, 0.2496], ["H", 0.6667, 0.6667, 0.2496], ["H", 0.8333, 0.0, 0.2496], ["H", 0.6667, 0.1667, 0.2496], ["H", 0.8333, 0.5, 0.2496], ["H", 0.0, 0.8333, 0.2496], ["H", 0.0, 0.3333, 0.2496], ["O", 0.9698, 0.6854, 0.7013], ["Zn", 0.3512, 0.5059, 0.7051], ["O", 0.1388, 0.6788, 0.9255], ["Zn", 0.3251, 0.3302, 0.6468], ["Zn", 0.6749, 0.017, 0.6456], ["Zn", 0.9479, 0.5019, 0.8818], ["O", 0.6668, 0.1174, 0.8112], ["O", 0.3323, 0.6524, 0.9646], ["Al", 0.8045, 0.2257, 0.8367], ["O", 0.468, 0.8459, 0.8551], ["O", 0.1351, 0.1479, 0.6582], ["Zn", 0.5381, 0.7707, 0.7513], ["O", 0.486, 0.4191, 0.7838], ["O", 0.3343, 0.5065, 0.8331], ["O", 0.4902, 0.8993, 0.7656], ["Zn", 0.953, 0.229, 0.7777], ["Zn", 0.1491, 0.468, 0.8153], ["Zn", 0.2898, 0.8105, 0.7804], ["O", 0.6732, 0.1931, 0.656], ["O", 0.8308, 0.8936, 0.7056], ["O", 0.3399, 0.1564, 0.9651], ["O", 0.3796, 0.0141, 0.7989], ["O", 0.3105, 0.4936, 0.6645], ["O", 0.1523, 0.598, 0.869], ["Zn", 0.7095, 0.891, 0.8448], ["Al", 0.4051, 0.3928, 0.8412], ["O", 0.1646, 0.9418, 0.8571], ["Zn", 0.6441, 0.7856, 0.6882], ["O", 0.7084, 0.4742, 0.7218], ["Al", 0.0048, 0.1935, 0.6392], ["Zn", 0.8291, 0.8731, 0.7454], ["Al", 0.6575, 0.4985, 0.6396], ["O", 0.0054, 0.9965, 0.6131], ["O", 0.4751, 0.4775, 0.9643], ["Zn", 0.6315, 0.6153, 0.7988], ["O", 0.0347, 0.2206, 0.892], ["O", 0.9547, 0.0669, 0.7607], ["Zn", 0.5227, 0.9925, 0.8919], ["O", 0.1652, 0.3498, 0.967], ["O", 0.5165, 0.5168, 0.617], ["O", 0.9636, 0.2998, 0.816], ["O", 0.169, 0.4362, 0.7718], ["O", 0.6942, 0.6424, 0.6684], ["O", 0.9045, 0.3468, 0.7514], ["O", 0.1662, 0.8542, 0.6163], ["O", 0.7652, 0.0846, 0.8612], ["O", 0.4719, 0.7145, 0.7136], ["O", 0.6405, 0.3268, 0.9647], ["O", 0.665, 0.7008, 0.7587], ["Al", 0.5508, 0.0654, 0.782], ["Al", 0.2463, 0.65, 0.9012], ["O", 0.496, 0.0193, 0.6165], ["O", 0.5615, 0.2184, 0.7663], ["Al", 0.5079, 0.1794, 0.6413], ["O", 0.0053, 0.8719, 0.6578], ["O", 0.3625, 0.226, 0.8235], ["Al", 0.1709, 0.0137, 0.6363], ["O", 0.6762, 0.8502, 0.9645], ["Zn", 0.1593, 0.9986, 0.9449], ["Al", 0.4606, 0.3166, 0.9446], ["Zn", 0.2968, 0.3672, 0.7636], ["O", 0.1551, 0.3131, 0.6158], ["O", 0.8098, 0.1559, 0.9656], ["Al", 0.1038, 0.052, 0.749], ["Zn", 0.7872, 0.5459, 0.8397], ["Al", 0.838, 0.3479, 0.6415], ["Al", 0.0993, 0.7766, 0.7266], ["O", 0.8197, 0.6764, 0.6166], ["O", 0.2782, 0.8866, 0.7155], ["O", 0.6885, 0.839, 0.6163], ["O", 0.8641, 0.0116, 0.6561], ["Al", 0.4133, 0.2166, 0.7879], ["Al", 0.2154, 0.32, 0.8983], ["Zn", 0.7328, 0.3465, 0.7456], ["Al", 0.9866, 0.9972, 0.6834], ["O", 0.1924, 0.8443, 0.9662], ["O", 0.5872, 0.749, 0.8179], ["Al", 0.8762, 0.0614, 0.8877], ["O", 0.1906, 0.6781, 0.6649], ["O", 0.8794, 0.92, 0.8659], ["Zn", 0.5984, 0.3281, 0.8756], ["Al", 0.3044, 0.1213, 0.8556], ["O", 0.7743, 0.9603, 0.9168], ["Al", 0.412, 0.6985, 0.8317], ["O", 0.3332, 0.0321, 0.6584], ["O", 0.2528, 0.6944, 0.8146], ["O", 0.866, 0.6713, 0.962], ["O", 0.6578, 0.1237, 0.9196], ["O", 0.3003, 0.2756, 0.8701], ["Zn", 0.9568, 0.6912, 0.7771], ["Al", 0.3189, 0.8036, 0.9477], ["Zn", 0.5711, 0.4945, 0.7439], ["O", 0.8075, 0.6003, 0.8007], ["Zn", 0.3649, 0.7951, 0.6938], ["O", 0.3243, 0.1598, 0.615], ["Zn", 0.8526, 0.8602, 0.9403], ["O", 0.1226, 0.0558, 0.7114], ["Al", 0.0835, 0.4844, 0.7448], ["O", 0.4618, 0.1149, 0.8664], ["O", 0.6646, 0.347, 0.6156], ["O", 0.0038, 0.9984, 0.966], ["O", 0.9697, 0.4848, 0.6165], ["O", 0.0253, 0.8924, 0.9136], ["O", 0.0332, 0.858, 0.7524], ["Zn", 0.4664, 0.6541, 0.6395], ["Al", 0.6874, 0.008, 0.9446], ["Zn", 0.018, 0.6893, 0.6558], ["O", 0.396, 0.8194, 0.913], ["O", 0.9895, 0.3355, 0.6597], ["O", 0.3125, 0.3137, 0.927], ["O", 0.2555, 0.1621, 0.7679], ["O", 0.8493, 0.1784, 0.6162], ["O", 0.5633, 0.3177, 0.915], ["Al", 0.8508, 0.8518, 0.634], ["O", 0.1089, 0.6634, 0.7553], ["Al", 0.3106, 0.4698, 0.9469], ["O", 0.8179, 0.4955, 0.6598], ["Zn", 0.2868, 0.0517, 0.6962], ["Zn", 0.3293, 0.8372, 0.6368], ["Al", 0.7044, 0.2984, 0.9313], ["Zn", 0.157, 0.7556, 0.8482], ["Zn", 0.4832, 0.0101, 0.8349], ["O", 0.9457, 0.6808, 0.8636], ["O", 0.9898, 0.4918, 0.9675], ["O", 0.1516, 0.4977, 0.7105], ["Al", 0.9687, 0.598, 0.943], ["Al", 0.7888, 0.5741, 0.6914], ["O", 0.8564, 0.4593, 0.9181], ["O", 0.2738, 0.5064, 0.9106], ["O", 0.3848, 0.3867, 0.7272], ["O", 0.4894, 0.9604, 0.9641], ["Al", 0.1447, 0.4947, 0.6723], ["O", 0.5189, 0.8354, 0.663], ["O", 0.5072, 0.3367, 0.6564], ["O", 0.3369, 0.6811, 0.6152], ["O", 0.5869, 0.4734, 0.8506], ["Al", 0.9955, 0.857, 0.8773], ["O", 0.7882, 0.3644, 0.8549]]}, "definitions": "The barrier for holes is the channel's valence edge less the insulator's, and that for electrons is the insulator's conduction edge less the channel's. By our own rule, the glass's valence edge passes over one filled level for every 20 anions, which in oxides usually puts it 0.2 to 0.7 eV under the highest, and with nitrogen can put it further. Its conduction edge passes over up to as many empty levels that are spread over fewer than ten atoms.", "run_times": ["r²SCAN and HSE06 on the channel's crystal (8 atoms): 8 s on 16 vCPUs (Intel Xeon).", "melt, quench and vibrations of the glass with PET-MAD, 6 runs (135 atoms): 1,698 to 4,208 s each on 4 vCPUs (AMD EPYC, Intel Xeon).", "r²SCAN relaxation of the glass in the DFT code, 6 runs (135 atoms): 118 to 865 s each on 16 vCPUs (AMD EPYC, Intel Xeon).", "levels of the glass in the DFT code, once with HSE06 and twice with dielectric-dependent PBE0, 6 runs (135 atoms): 339 to 530 s each on 16 vCPUs (AMD EPYC).", "melt and quench of the insulator on the channel with PET-MAD, 10 runs (306 atoms): 753 to 2,577 s each on 16 vCPUs (AMD EPYC, Intel Xeon).", "r²SCAN relaxation of the stack in the DFT code, 10 runs (402 atoms): 156 to 491 s each on 16 vCPUs (AMD EPYC, Intel Xeon)."]}